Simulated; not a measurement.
{"formula": "Cu2MoO4", "space_group": "Fddd", "property": "phonon spectrum", "method": {"name": "harmonic phonons by finite displacements in r²SCAN", "program": "Our DFT code for the forces and phonopy 4.13 for the interpolation, with our own scripts for the force constants and sums", "known_error": "In our tests of r²SCAN, 11 of 136 crystals with a measured structure had an imaginary mode, and in 7 crystals whose lowest mode was at 20i to 73i cm⁻¹, VASP's lay within 9 cm⁻¹ of it."}, "notes": ["The force constants are from frozen waves at 5 distinct wavevectors, on a superlattice that is at least 12 Å across.", "The LO–TO splitting is from Born charges and ε∞ found by perturbation theory in our DFT code with r²SCAN.", "The optical frequencies at Γ are without the shift of the longitudinal modes.", "The zone's boundary is listed only where a wave doubles the cell.", "The dispersion's lines are in the reciprocal axes of the conventional cell, and run from Γ up to the wave that doubles the primitive cell. A point with * is interpolated, which is least sure for the lowest branches, and can make a real mode imaginary. At ζ = 0 the longitudinal modes have their shift for that direction. A mode with * that lies below the lowest calculated one may be the interpolation's own error.", "A negative frequency is an imaginary one.", "Wavevectors q are in the reciprocal axes of the conventional cell.", "The remaining notes are on the crystal's structure and ground state.", "r²SCAN binds monovalent Cu in oxides too weakly against divalent Cu and the metal, by about 0.1 eV for each Cu atom in our test against measurement. So it makes Cu₂O unstable against CuO and Cu, though the real one is stable.", "r²SCAN puts Cu's and Ag's filled d levels too high, so such a compound's gap is typically 0.8 to 1.5 eV too narrow, and can close."], "caution": "Some of these results are doubtful; see the notes after them.", "structure": {"origin_choice": 2, "cell": {"a": 8.917, "b": 9.26, "c": 9.949}, "sites": [["Cu", "16g", 0.125, 0.125, 0.4927], ["Mo", "8a", 0.125, 0.125, 0.125], ["O", "32h", -0.0133, 0.267, 0.4833]], "relaxed_in": "r²SCAN", "starting_structure": "a calculated one from the Open Quantum Materials Database"}, "values": {"has_imaginary_modes": true, "most_imaginary_frequency_cm-1": -21, "most_imaginary_at": "q = (0, 0, 1)", "highest_frequency_cm-1": 936, "optical_frequencies_at_gamma_cm-1": [17, 22, 31, 33, 39, 47, 54, 61, 114, 115, 115, 121, 124, 126, 129, 135, 140, 229, 238, 239, 286, 300, 302, 346, 383, 398, 416, 416, 422, 422, 435, 864, 866, 874, 877, 890, 890, 922, 925], "highest_longitudinal_frequency_at_gamma_cm-1": 936, "frequencies_at_zone_boundary_cm-1": {"q = (0, 0, 1)": [-21, -21, 33, 33, 44, 44, 58, 58, 84, 84, 89, 89, 91, 91, 114, 114, 127, 127, 134, 134, 246, 246, 263, 263, 294, 294, 366, 366, 414, 414, 423, 423, 424, 424, 875, 875, 890, 890, 908, 908, 922, 922], "q = (1/2, 1/2, 1/2)": [-15, 31, 31, 36, 39, 45, 58, 68, 77, 89, 92, 99, 119, 120, 130, 137, 144, 148, 194, 194, 228, 258, 275, 277, 286, 290, 302, 303, 374, 385, 418, 421, 461, 470, 869, 871, 879, 882, 884, 920, 922, 930], "q = (0, 1, 0)": [28, 28, 52, 52, 63, 63, 67, 67, 89, 89, 113, 113, 129, 129, 166, 166, 186, 186, 201, 201, 264, 264, 265, 265, 278, 278, 298, 298, 310, 310, 423, 423, 481, 481, 865, 865, 881, 881, 909, 909, 920, 920], "q = (1, 0, 0)": [28, 28, 54, 54, 63, 63, 67, 67, 86, 86, 117, 117, 128, 128, 167, 167, 186, 186, 200, 200, 258, 258, 272, 272, 278, 278, 300, 300, 308, 308, 423, 423, 481, 481, 866, 866, 883, 883, 907, 907, 919, 919]}, "dispersion_cm-1": {"(ζ, 0, 0)": {"ζ = 0": [0, 0, 0, 17, 22, 31, 33, 39, 47, 54, 61, 114, 115, 115, 121, 124, 126, 135, 135, 140, 229, 239, 243, 286, 300, 302, 346, 383, 398, 416, 416, 422, 424, 435, 864, 866, 874, 877, 890, 921, 925, 936], "ζ = 1/4*": [-8, 22, 27, 29, 31, 45, 62, 65, 72, 72, 75, 96, 111, 120, 121, 122, 124, 135, 139, 149, 232, 239, 250, 285, 297, 302, 342, 372, 376, 393, 420, 423, 435, 457, 865, 865, 877, 878, 890, 921, 924, 933], "ζ = 1/2*": [13, 22, 35, 42, 45, 52, 76, 76, 102, 104, 109, 116, 121, 122, 125, 125, 128, 143, 148, 164, 242, 242, 262, 283, 288, 300, 329, 344, 349, 355, 421, 425, 456, 474, 862, 868, 876, 887, 890, 920, 921, 926], "ζ = 1": [28, 28, 54, 54, 63, 63, 67, 67, 86, 86, 117, 117, 128, 128, 167, 167, 186, 186, 200, 200, 258, 258, 272, 272, 278, 278, 300, 300, 308, 308, 423, 423, 481, 481, 866, 866, 883, 883, 907, 907, 919, 919]}, "(0, ζ, 0)": {"ζ = 0": [0, 0, 0, 17, 22, 31, 33, 39, 47, 54, 61, 114, 115, 115, 121, 124, 126, 129, 140, 140, 229, 238, 243, 286, 300, 302, 346, 383, 398, 416, 416, 422, 424, 435, 864, 866, 874, 877, 890, 921, 925, 936], "ζ = 1/2*": [17, 19, 29, 43, 45, 52, 82, 83, 101, 103, 109, 113, 121, 122, 124, 126, 130, 143, 144, 161, 243, 244, 261, 280, 290, 300, 330, 343, 349, 356, 420, 425, 455, 475, 867, 868, 871, 888, 888, 920, 922, 928], "ζ = 1": [28, 28, 52, 52, 63, 63, 67, 67, 89, 89, 113, 113, 129, 129, 166, 166, 186, 186, 201, 201, 264, 264, 265, 265, 278, 278, 298, 298, 310, 310, 423, 423, 481, 481, 865, 865, 881, 881, 909, 909, 920, 920]}, "(0, 0, ζ)": {"ζ = 0": [0, 0, 0, 17, 22, 31, 33, 39, 47, 54, 61, 114, 115, 121, 124, 126, 129, 135, 139, 142, 229, 238, 239, 286, 300, 302, 346, 383, 406, 416, 416, 422, 422, 435, 866, 874, 877, 890, 890, 921, 924, 925], "ζ = 1/2*": [-19, -10, 31, 32, 35, 38, 49, 53, 53, 57, 64, 112, 114, 114, 115, 124, 126, 127, 131, 140, 241, 241, 242, 280, 297, 299, 352, 379, 412, 415, 415, 423, 423, 432, 874, 876, 881, 890, 890, 918, 921, 928], "ζ = 5/6*": [-22, -18, 33, 33, 43, 44, 57, 58, 75, 77, 78, 94, 99, 103, 114, 114, 126, 128, 131, 137, 245, 245, 256, 270, 295, 295, 361, 371, 414, 414, 419, 424, 424, 427, 874, 875, 890, 890, 900, 913, 921, 923], "ζ = 1": [-21, -21, 33, 33, 44, 44, 58, 58, 84, 84, 89, 89, 91, 91, 114, 114, 127, 127, 134, 134, 246, 246, 263, 263, 294, 294, 366, 366, 414, 414, 423, 423, 424, 424, 875, 875, 890, 890, 908, 908, 922, 922]}}, "density_of_states": {"bin_width_cm-1": 50, "percent_of_modes": [10, 15, 16, 6, 3, 11, 6, 4, 6, 4, 0, 0, 0, 0, 0, 0, 0, 11, 8], "percent_imaginary": 0.5}, "mean_frequency_cm-1": null, "zero_point_energy_meV_per_atom": null, "vibrational_entropy_J_per_K_mol_atoms": null, "isochoric_heat_capacity_J_per_K_mol_atoms": null}, "ground_state": {"method": "r²SCAN", "program": "our DFT code", "energy_above_hull_meV_per_atom": 52, "magnetic_order": "none"}, "notes_on_the_results": {"notes": ["There are imaginary modes at 2 of the 5 wavevectors that were calculated. The lowest calculated mode is 21i cm⁻¹ at the zone-boundary point q = (0, 0, 1). It has 45% of its kinetic energy on Cu, 33% on Mo and 22% on O. So the crystal would probably distort at 0 K, unless zero-point motion prevents it. Heat can make such a structure stable, which harmonic phonons can't show.", "The sums over the modes don't count as values, since they need every mode to be real. With every imaginary mode, which is 0.5% of all, taken as a real one of the same size, the sums over the zone give a mean frequency of 329 cm⁻¹, a zero-point energy of 61.1 meV per atom, and at 298 K an entropy of 28.9 and a heat capacity of 19.5 J/(K·mol of atoms). The lowest gap in the spectrum runs from 201 to 228 cm⁻¹.", "The remaining notes are on the crystal's structure and ground state.", "The crystal's relaxation moved far from the starting structure."]}, "run_times": {"this_property": ["Our DFT code, r²SCAN single point (14 atoms, 128 k-points): 18 s on 4 vCPUs (AMD EPYC).", "Our DFT code, r²SCAN single point, 51 runs: from 13 s (14 atoms, 128 k-points) to 40 s (28 atoms, 64 k-points) on 16 vCPUs (AMD EPYC), summing to 21 min.", "Our DFT code, r²SCAN DFPT permittivity and Born charges with their ground state (14 atoms, 75 k-points, further k-points of its own for the field's response): 17 s on 16 vCPUs (AMD EPYC).", "phonopy, phonon spectrum and thermal properties from given force constants (14 atoms): 11 s on 4 vCPUs (Intel Xeon).", "phonopy, phonon density of states from given force constants (14 atoms): 5 s on 4 vCPUs (Intel Xeon).", "phonopy, phonon dispersion from given force constants (14 atoms): 1 s on 4 vCPUs (Intel Xeon).", "Together these used 5.6 vCPU-hours."]}}